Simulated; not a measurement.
{"formula": "NaGaO2", "space_group": "Pna2_1", "property": "phonon spectrum", "method": {"name": "harmonic phonons by finite displacements in r²SCAN", "program": "The DFT code for the forces and phonopy 4.13 for the interpolation, with our own scripts for the force constants and sums", "known_error": "In our tests of r²SCAN on insulators without moments, the highest optical frequency at Γ, without any longitudinal shift, was typically 1.3% from the measured one (91 crystals) and the entropy at 298 K 1.2% (62), with nine in ten within about 6 and 4%, but one soft polar mode was 30% too low."}, "notes": ["The force constants are from frozen waves at 8 distinct wavevectors, on a superlattice that is at least 10 Å across.", "The LO–TO splitting is from Born charges and ε∞ found by perturbation theory with r²SCAN.", "The optical frequencies at Γ are without the shift of the longitudinal modes.", "The sums over the modes are given whether or not the crystal survives to each temperature, and leave out anharmonicity and thermal expansion.", "An instability between the calculated wavevectors could be missed, as could a weak one to a uniform strain.", "The Debye temperature is that of a Debye spectrum with the same mean frequency, and can lie far from the usual one, which rests on the sound waves.", "The dispersion's lines are in the reciprocal axes of the conventional cell, and run from Γ up to the wave that doubles the primitive cell. A point with * is interpolated, which is least sure for the lowest branches, and can make a real mode imaginary. At ζ = 0 the longitudinal modes have their shift for that direction.", "Wavevectors q are in the reciprocal axes of the conventional cell.", "The remaining notes are on the crystal's structure and ground state.", "The gap in r²SCAN is typically 20 to 30% too narrow, by our tests."], "structure": {"cell": {"a": 5.516, "b": 7.189, "c": 5.284}, "sites": [["Na", "4a", 0.0673, 0.1225, 0], ["Ga", "4a", 0.0639, 0.6262, 0.0159], ["O", "4a", 0.0398, 0.5888, 0.3617], ["O", "4a", 0.1124, 0.1632, 0.4353]], "relaxed_in": "r²SCAN", "starting_structure": "a measured one from the Crystallography Open Database"}, "values": {"has_imaginary_modes": false, "highest_frequency_cm-1": 769, "optical_frequencies_at_gamma_cm-1": [108, 112, 120, 146, 151, 163, 163, 167, 194, 196, 202, 203, 204, 217, 226, 227, 245, 262, 267, 270, 277, 284, 289, 291, 293, 298, 327, 335, 353, 437, 440, 452, 469, 490, 497, 517, 528, 651, 660, 670, 678, 685, 737, 751, 754], "highest_longitudinal_frequency_at_gamma_cm-1": 769, "frequencies_at_zone_boundary_cm-1": {"q = (0, 1/2, 1/2)": [69, 69, 84, 84, 108, 108, 140, 140, 147, 147, 164, 164, 186, 186, 214, 214, 230, 230, 238, 238, 264, 264, 267, 267, 278, 278, 308, 308, 324, 324, 342, 342, 441, 441, 485, 485, 496, 496, 542, 542, 655, 655, 670, 670, 749, 749, 754, 754], "q = (1/2, 1/2, 0)": [71, 71, 85, 85, 127, 127, 143, 143, 167, 167, 172, 172, 191, 191, 208, 208, 234, 234, 235, 235, 248, 248, 256, 256, 288, 288, 303, 303, 316, 316, 349, 349, 441, 441, 486, 486, 488, 488, 533, 533, 663, 663, 678, 678, 735, 735, 760, 760], "q = (0, 0, 1/2)": [73, 73, 87, 87, 105, 105, 106, 106, 153, 153, 163, 163, 194, 194, 199, 199, 200, 200, 261, 261, 274, 274, 278, 278, 296, 296, 298, 298, 329, 329, 342, 342, 444, 444, 479, 479, 505, 505, 532, 532, 657, 657, 665, 665, 750, 750, 753, 753], "q = (1/2, 0, 0)": [77, 77, 79, 79, 103, 103, 136, 136, 163, 163, 179, 179, 183, 183, 200, 200, 211, 211, 240, 240, 274, 274, 279, 279, 289, 289, 292, 292, 314, 314, 364, 364, 439, 439, 480, 480, 505, 505, 515, 515, 661, 661, 681, 681, 736, 736, 759, 759], "q = (0, 1/2, 0)": [80, 80, 80, 80, 121, 121, 149, 149, 169, 169, 189, 189, 193, 193, 202, 202, 230, 230, 242, 242, 248, 248, 254, 254, 274, 274, 310, 310, 322, 322, 341, 341, 439, 439, 462, 462, 498, 498, 548, 548, 655, 655, 682, 682, 741, 741, 758, 758], "q = (1/2, 0, 1/2)": [85, 85, 85, 85, 135, 135, 135, 135, 153, 153, 153, 153, 162, 162, 162, 162, 218, 218, 218, 218, 276, 276, 276, 276, 300, 300, 300, 300, 351, 351, 351, 351, 471, 471, 471, 471, 515, 515, 515, 515, 661, 661, 661, 661, 753, 753, 753, 753], "q = (1/2, 1/2, 1/2)": [96, 96, 99, 99, 118, 118, 128, 128, 155, 155, 156, 156, 171, 171, 176, 176, 225, 225, 236, 236, 258, 258, 265, 265, 294, 294, 307, 307, 331, 331, 355, 355, 465, 465, 469, 469, 515, 515, 527, 527, 656, 656, 668, 668, 748, 748, 757, 757]}, "dispersion_cm-1": {"(ζ, 0, 0)": {"ζ = 0": [0, 0, 0, 108, 112, 120, 146, 151, 163, 163, 167, 194, 196, 203, 204, 207, 217, 226, 227, 245, 262, 267, 270, 278, 284, 289, 291, 293, 315, 327, 353, 374, 437, 440, 469, 486, 490, 497, 517, 529, 651, 670, 678, 685, 735, 737, 751, 769], "ζ = 1/4*": [40, 52, 72, 107, 117, 122, 131, 140, 142, 165, 167, 174, 181, 198, 200, 208, 223, 229, 233, 249, 264, 272, 277, 280, 283, 287, 290, 295, 313, 319, 359, 369, 437, 441, 473, 487, 492, 500, 518, 523, 655, 667, 679, 684, 736, 736, 754, 766], "ζ = 1/2": [77, 77, 79, 79, 103, 103, 136, 136, 163, 163, 179, 179, 183, 183, 200, 200, 211, 211, 240, 240, 274, 274, 279, 279, 289, 289, 292, 292, 314, 314, 364, 364, 439, 439, 480, 480, 505, 505, 515, 515, 661, 661, 681, 681, 736, 736, 759, 759]}, "(0, ζ, 0)": {"ζ = 0": [0, 0, 0, 108, 112, 120, 146, 151, 163, 164, 167, 194, 196, 202, 203, 204, 217, 226, 227, 245, 262, 270, 274, 277, 284, 289, 291, 298, 308, 327, 335, 353, 437, 440, 452, 469, 492, 517, 528, 553, 651, 660, 678, 685, 737, 744, 754, 760], "ζ = 1/4*": [41, 42, 67, 108, 109, 131, 137, 150, 158, 176, 182, 184, 188, 197, 205, 218, 220, 225, 230, 240, 256, 260, 262, 273, 277, 281, 299, 311, 315, 318, 338, 350, 437, 440, 456, 467, 493, 508, 538, 552, 652, 658, 680, 684, 738, 743, 755, 760], "ζ = 1/2": [80, 80, 80, 80, 121, 121, 149, 149, 169, 169, 189, 189, 193, 193, 202, 202, 230, 230, 242, 242, 248, 248, 254, 254, 274, 274, 310, 310, 322, 322, 341, 341, 439, 439, 462, 462, 498, 498, 548, 548, 655, 655, 682, 682, 741, 741, 758, 758]}, "(0, 0, ζ)": {"ζ = 0": [0, 0, 0, 108, 112, 120, 146, 151, 163, 163, 167, 194, 199, 202, 203, 211, 217, 226, 227, 245, 267, 267, 270, 277, 284, 290, 293, 298, 327, 329, 335, 353, 437, 442, 452, 490, 497, 517, 525, 528, 655, 660, 670, 678, 737, 751, 754, 759], "ζ = 1/4*": [40, 54, 85, 102, 102, 120, 122, 139, 140, 146, 160, 177, 181, 200, 202, 202, 210, 240, 241, 264, 268, 272, 273, 273, 288, 294, 295, 297, 329, 331, 333, 349, 442, 449, 453, 490, 499, 513, 527, 532, 656, 659, 667, 672, 743, 751, 753, 757], "ζ = 1/2": [73, 73, 87, 87, 105, 105, 106, 106, 153, 153, 163, 163, 194, 194, 199, 199, 200, 200, 261, 261, 274, 274, 278, 278, 296, 296, 298, 298, 329, 329, 342, 342, 444, 444, 479, 479, 505, 505, 532, 532, 657, 657, 665, 665, 750, 750, 753, 753]}}, "density_of_states": {"bin_width_cm-1": 40, "percent_of_modes": [0, 3, 8, 9, 11, 8, 11, 9, 7, 0, 0, 6, 6, 4, 0, 0, 8, 1, 8, 1]}, "mean_frequency_cm-1": 340, "mean_frequency_by_element_cm-1": {"Na": 209, "Ga": 253, "O": 450}, "debye_temperature_of_the_mean_frequency_K": 652, "widest_gap_cm-1": 98, "branch_groups": [{"branches": 32, "range_cm-1": [0, 374], "kinetic_energy_percent": {"Na": 37, "O": 32, "Ga": 31}}, {"branches": 8, "range_cm-1": [437, 553], "kinetic_energy_percent": {"O": 80, "Ga": 19}}, {"branches": 4, "range_cm-1": [651, 685], "kinetic_energy_percent": {"O": 90, "Ga": 10}}, {"branches": 4, "range_cm-1": [733, 769], "kinetic_energy_percent": {"O": 93}}], "zero_point_energy_meV_per_atom": 63.2, "vibrational_free_energy_meV_per_atom": {"50 K": 63, "100 K": 61, "200 K": 51, "298 K": 34, "600 K": -57, "1000 K": -233}, "vibrational_entropy_J_per_K_mol_atoms": {"50 K": 1.3, "100 K": 5.2, "200 K": 13.7, "298 K": 20.8, "600 K": 36.0, "1000 K": 48.1}, "isochoric_heat_capacity_J_per_K_mol_atoms": {"50 K": 3.1, "100 K": 8.7, "200 K": 15.9, "298 K": 19.5, "600 K": 23.2, "1000 K": 24.3}, "isochoric_specific_heat_at_298_K_J_per_g_K": 0.625, "mean_on_site_force_constant_N_per_m": {"Na": 66, "Ga": 378, "O": 232}, "rms_displacement_along_one_axis_at_298_K_Å": {"Na": 0.115, "Ga": 0.078, "O": 0.098}, "rms_displacement_along_one_axis_at_0_K_Å": {"Na": 0.064, "Ga": 0.038, "O": 0.059}, "rms_displacement_by_axis_at_298_K_Å": {"Na": {"a": 0.119, "b": 0.1, "c": 0.124}, "Ga": {"a": 0.079, "b": 0.076, "c": 0.081}, "O": {"a": 0.102, "b": 0.089, "c": 0.102}}}, "ground_state": {"method": "r²SCAN", "program": "dft", "energy_above_hull_meV_per_atom": 0, "magnetic_order": "none"}, "notes_on_the_results": {"notes": ["The zone's boundary is listed only where a wave doubles the cell. The softest mode there has 39% of its kinetic energy on O, 36% on Na and 25% on Ga."]}, "run_times": {"this_property": ["r²SCAN single point, 25 runs (16 atoms, 64 k-points): 17 to 29 s each on 4 vCPUs (AMD EPYC), summing to 8.6 min.", "r²SCAN single point, 84 runs (32 atoms, 32 k-points): 7 to 17 s each on 16 vCPUs, summing to 18 min.", "r²SCAN DFPT permittivity and Born charges with their ground state (16 atoms, 48 k-points, further k-points of its own for the field's response): 19 s on 16 vCPUs (Intel Xeon).", "phonopy, phonon spectrum and thermal properties from given force constants (16 atoms): 3 s on 4 vCPUs (AMD EPYC).", "phonopy, phonon density of states from given force constants (16 atoms): 2 s on 4 vCPUs (AMD EPYC).", "phonopy, phonon dispersion from given force constants (16 atoms): 2 s on 4 vCPUs (AMD EPYC).", "Together these used 5.6 vCPU-hours."]}}